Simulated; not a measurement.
{"formula": "Bi2W2O9", "space_group": "Pbcn", "property": "point defect", "of": {"defect": "Bi on W's site"}, "method": {"name": "DD-RSH-CAM supercell at one k-point, with the atoms held where r²SCAN left them after a search in PBEsol, and corrected for its size", "program": "VASP 6.6.1, with our DFT code for the band gap and the permittivities, and pydefect 0.10.1 for the correction", "known_error": "This sort of defect wasn't checked systematically, but donors' levels deeper than 0.1 eV were 0.4 eV from measured ones on average, and anion vacancies' 0.2 eV."}, "notes": ["Charges from +3 to −1 were calculated, in a supercell of 208 atoms whose images lie 10.9 Å apart. There, at one mean-value k-point, away from Γ, VASP relaxed 15 defect structures with PBEsol, and then, with r²SCAN, the best at each charge that the defect held. A relaxation stops, often at its first step in the second functional, once it is predicted to gain under 4 meV more in the first or 8 meV in the second, and that gain is counted. One that runs out of steps may have up to 50 meV left. The size correction (after Kumagai and Oba) uses a static permittivity of 31 to 56 by axis.", "No charge more negative than −1 was calculated, so any level at which this Bi takes electrons into its own s shell is missing. Only the nearest neighbours are listed, so longer bonds may be left out."], "caution": "Some of these results are doubtful; see the notes after them.", "structure": {"cell": {"a": 23.837, "b": 5.437, "c": 5.458}, "sites": [["Bi", "8d", 0.1963, 0.2282, 0.134], ["W", "8d", 0.0764, 0.2543, 0.6666], ["O", "4c", 0, 0.6911, 0.25], ["O", "8d", 0.0655, 0.0423, 0.4256], ["O", "8d", 0.0879, 0.4695, 0.9937], ["O", "8d", 0.1514, 0.1809, 0.7269], ["O", "8d", 0.2498, 0.0121, 0.414]], "relaxed_in": "r²SCAN", "starting_structure": "a measured one from the Crystallography Open Database"}, "values": {"host_band_gap_eV": 4.18, "stable_charges": null, "transition_levels": [{"charges": "+2/0", "above_valence_band_eV": null, "below_conduction_band_eV": null}, {"charges": "0/-1", "above_valence_band_eV": 1.38, "below_conduction_band_eV": 2.81}]}, "ground_state": {"method": "r²SCAN", "program": "our DFT code", "energy_above_hull_meV_per_atom": 0, "magnetic_order": "none"}, "notes_on_the_results": {"notes": ["VASP then ran DD-RSH-CAM on five of the defect's structures and on the perfect cell, with the atoms held. Those are the states that were stable in r²SCAN or might become so, and the hybrid hasn't tested any other charge. The valence-band top is the perfect cell's highest level, moved by r²SCAN's step from its k-point to the true top, and the gap of 4.2 eV is DD-RSH-CAM's by our DFT code. These values leave out spin–orbit coupling, which narrows the ground state's gap by 0.09 eV. DD-RSH-CAM's share of exact exchange falls from 100% at short range to 18% at long range, which is the inverse of the crystal's electronic permittivity, and is half way between at 0.4 Å. Where a band edge is made of d levels whose shell isn't full, DD-RSH-CAM's gap can be far too wide: by 1 to 3 eV in the monoxides from MnO to NiO (Liu et al., 2020, J. Phys.: Condens. Matter 32, 015502). In our tests it is 0.7 eV too wide in TiO₂, whose shell is empty, and in LiCoO₂, whose cobalt has no moment, it is 6.5 eV where HSE06 gives 4.2.", "The study in r²SCAN has these doubts. The closed shell at a charge of +1 came out unstable beside a stable open one, from whose structure it wasn't started. So a lower form or spin of it may have been missed, and its energy and levels aren't settled. A separate search, for the crystal's doping limits, found this defect lower, with a formation energy at the valence-band top of 6.80 eV at a charge of −2 and 8.69 eV at −3. So which charges are stable isn't settled, nor is any level or energy that this undercuts. By this method a hole also traps itself in the perfect crystal, by 0.37 eV, so no more than the rest of its depth binds it to the defect. The hybrid ran only on its structures, so a level beside a charge of +1, −2 and −3 isn't settled here either.", "As the Fermi level rises through the gap, the defect's charge seems to go from +2 to 0, then −1. (+2/0) isn't settled, and came out 1.24 eV above the valence-band top and 2.94 eV below the conduction-band bottom. It takes more than one electron at once (negative U), and there the charge +1 lies 0.57 eV higher. (0/−1) lies 1.38 eV above the valence-band top and 2.81 eV below the conduction-band bottom.", "Counting from the valence-band top, the study from r²SCAN's energies, in HSE06's gap of 3.6 eV, has (+2/0) at 0.46 eV; (0/−1) at 0.70 eV. That puts (+2/0) 3.11 eV and (0/−1) 2.86 eV below HSE06's conduction-band bottom. That study's energy at a charge of 0 isn't plain r²SCAN's, whose self-interaction tends to spread a carrier. The trapped hole's energy is taken from its orbital, as calculated in the same structure without that carrier. Not all of that study's levels are settled.", "At a charge of −1, it has 6 O at 2.04 to 2.21 Å, where W had 6 O at 1.77 to 2.16 Å. At a charge of 0, with one unpaired electron and 63% of the atoms' spin on one O, it has 6 O at 2.02 to 2.18 Å, where W had 6 O at 1.77 to 2.16 Å. At a charge of +2, with one unpaired electron and 90% of the atoms' spin on two O, it has 6 O at 2.00 to 2.39 Å, where W had 6 O at 1.77 to 2.16 Å, and lies 0.7 Å off the site, and one O atom has moved 1.1 Å off its site, and two O have formed a bond of 1.37 Å.", "At a charge of +2, DD-RSH-CAM leaves a force of 1.8 eV/Å, net of any in the perfect cell, on an atom, so that state might gain up to some tenths of an eV by relaxing. With self-interaction taken out, the study in r²SCAN traps a hole 0.70 eV from the valence-band top, at a charge of 0. Methods can differ by half an eV or more on such a carrier, even on one structure.", "The remaining notes are on the crystal's structure and ground state.", "Without spin–orbit coupling, a wide gap in r²SCAN of an oxide of Bi is typically within about 10% of the measured edge of absorption."]}, "run_times": {"this_property": ["Our DFT code, r²SCAN DFPT permittivity and Born charges with their ground state (52 atoms, 24 k-points, further k-points of its own for the field's response): 84 s on 16 vCPUs (AMD EPYC).", "Our DFT code, RPA@r²SCAN dielectric matrix at one q-point with its ground state (52 atoms, 2 k-points, 2,951 empty bands, 100 eV screening cutoff): 6.0 min on 16 vCPUs (AMD EPYC).", "Our DFT code, DD-RSH-CAM single point (52 atoms, 18 k-points): 5.5 min on 32 vCPUs (AMD EPYC).", "Our DFT code, DD-RSH-CAM's screened stand-in single point with band energies (52 atoms, 18 k-points, bands at 4 k-points): 8.8 min on 32 vCPUs (AMD EPYC).", "Our DFT code, r²SCAN single point (52 atoms, 18 k-points): 34 s on 4 vCPUs (AMD EPYC).", "Our DFT code, HSE06 single point with band energies (52 atoms, 18 k-points, bands at 4 k-points): 5.3 min on 32 vCPUs (AMD EPYC).", "Our DFT code, r²SCAN single point with band energies (52 atoms, 30 k-points, bands at 4 k-points): 18 s on 16 vCPUs (AMD EPYC).", "Our DFT code, r²SCAN DFPT Γ-point phonons, permittivity and Born charges with their ground state (52 atoms, 24 k-points, further k-points of its own for the field's response): 6.8 min on 16 vCPUs (AMD EPYC).", "pydefect, finite-size charge corrections, 30 runs: 2 to 16 s each on 4 vCPUs, summing to 2.4 min.", "Its runs, timed or not, include those on the perfect crystal, and the semilocal search for the defect's structures."]}}